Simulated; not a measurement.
{"formula": "PtO2", "space_group": "P4_2/mnm", "property": "effective masses", "method": {"name": "HSE06 with spin–orbit coupling and without phonons, as the bare bands' conductivity masses, averaged over each edge's carriers at 300 K", "program": "dft"}, "notes": ["The remaining notes are on the crystal's structure and ground state.", "A real form can lie above another if it is made at high pressure or temperature. DFT can also misrank two forms, as r²SCAN puts rutile above anatase, and hcp Co above bcc."], "caution": "Some of these results are doubtful; see the notes after them.", "structure": {"cell": {"a": 4.537, "c": 3.175}, "sites": [["Pt", "2a", 0, 0, 0], ["O", "4f", 0.3091, 0.3091, 0]], "relaxed_in": "r²SCAN", "starting_structure": "a calculated one from the Materials Project"}, "values": {"electron_mass_mₑ": 0.34, "electron_mass_in_the_lightest_direction_mₑ": 0.29, "electron_mass_in_the_heaviest_direction_mₑ": 0.52, "electron_density_of_states_mass_mₑ": 0.35, "effective_density_of_conduction_states_at_300_K_per_cm3": 5.1e+18, "hole_mass_mₑ": 1.3, "hole_mass_in_the_lightest_direction_mₑ": 1.1, "hole_mass_in_the_heaviest_direction_mₑ": 1.7, "hole_density_of_states_mass_mₑ": 1.3, "effective_density_of_valence_states_at_300_K_per_cm3": 3.6e+19}, "ground_state": {"method": "r²SCAN", "program": "dft", "energy_above_hull_meV_per_atom": 38, "magnetic_order": "none"}, "notes_on_the_results": {"notes": ["Electrons at 300 K, from the DFT code's levels in HSE06, with spin–orbit coupling. The sums are on a k-mesh of 30,600 points, calculated only where there are carriers. HSE06's levels were found at 38 distinct points, and give a gap of 0.74 eV. The electrons lie in one valley at Γ.", "Over all their valleys, the conductivity mass is 0.29 mₑ in the ab plane and 0.52 along c, with a harmonic mean of 0.34. The density-of-states mass is 0.35 mₑ, and so the complexity factor is 1.0, which is that mass over the conductivity mass's harmonic mean in all three directions, both unrounded, to the power 3/2. Among the calculated states within 0.1 eV of the edge, the next band lies at least 3.53 eV higher at the same wavevector.", "By our limits, HSE06 was made self-consistent on a thinned k-mesh here. In our tests such a mesh left light masses up to 7% off where the direct gap was under 0.8 eV.", "Holes at 300 K, from the DFT code's levels in HSE06, with spin–orbit coupling. The sums are on a k-mesh of 6,480 points, calculated only where there are carriers. HSE06's levels were found at 48 distinct points, and give a gap of 0.74 eV. The holes lie in one valley at Γ.", "Over all their valleys, the conductivity mass is 1.12 mₑ in the ab plane and 1.73 along c, with a harmonic mean of 1.27. The density-of-states mass is 1.27 mₑ, and so the complexity factor is 1.0, which is that mass over the conductivity mass's harmonic mean in all three directions, both unrounded, to the power 3/2. Among the calculated states within 0.1 eV of the edge, the next band lies at least 2.10 eV lower at the same wavevector.", "The remaining notes are on the crystal's structure and ground state.", "The crystal lies 38 meV per atom above another structure of this formula, a measured one (COD 1530633) in space group Pnnm.", "Spin–orbit coupling takes the ground state's density of states at the Fermi level from 0.27 to 0.20 per eV per atom."], "on_the_method": {"known_error": "We have no test on so narrow a gap, and in our tests on 15 crystals without moments and with gaps over 1 eV, HSE06's electron masses were typically 10% from the measured ones, while holes' are less sure."}}, "run_times": {"this_property": ["HSE06 single point with band energies, 2 runs (6 atoms, 250 k-points): 12 s (bands at 3 k-points) and 13 s (bands at 9 k-points) on 16 vCPUs (AMD EPYC).", "HSE06 single point (6 atoms, 250 k-points): 14 s on 16 vCPUs (AMD EPYC).", "r²SCAN single point with band energies, 2 runs (6 atoms, 108 k-points, bands at 71 k-points): 3 to 4 s each on 4 vCPUs (AMD EPYC).", "HSE06+SOC single point with band energies, 13 runs (6 atoms, 175 k-points): from 53 s (bands at 5 k-points) to 83 s (bands at 19 k-points) on 16 vCPUs (AMD EPYC), summing to 14 min.", "Together these used 3.9 vCPU-hours."]}}